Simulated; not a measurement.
{"conductor": "TaN (WC type)", "space_group": "P-6m2 (187)", "shape": "a free-standing (0001) film with both faces ending in Ta", "atoms_in_the_bare_cut's_repeat": "Ta3N2", "cover_on_the_upper_face": "H", "nominal_thickness_nm_at_r²SCAN's_lattice": 0.72, "series": ["The (0001) films of TaN (WC type) with both faces ending in Ta, with H on the upper face", "Covers on the 0.72 nm (0001) film of TaN (WC type) with both faces ending in Ta"], "about": "The ballistic conductance counts the channels that are open along the current, with the atoms at rest. It's the most that this perfect periodic structure could pass, with ideal contacts, and isn't a resistivity: a real line conducts far less once it's longer than a mean free path, and roughness can scatter its surface's states most.", "method": "Plane-wave PAW DFT in VASP, in r²SCAN, PBEsol, RPBE and PBEsol+SOC, at 450 eV, with the datasets H, N and Ta_pv, about 13 Å of vacuum and no dipole correction. The structure is r²SCAN's, and in PBEsol and RPBE it's scaled evenly to that method's own bulk volume, without being relaxed again. PBEsol+SOC adds spin–orbit coupling to PBEsol's converged potential, without further self-consistency. The self-consistent run, which gives the work function, has a Gaussian smearing of 0.06 eV, and k-points that span 60 Å or more. In its fixed potential we took the bands and their slopes at 240 k-points in r²SCAN. Our own script then continued each level linearly across its cell of that mesh, found the chemical potential at 300 K, and averaged the number of open channels over the electrons' energies. The bulk's values are calculated likewise, along the same direction. The nominal thickness is that of a layer that holds the conductor's atoms at the bulk's mean volume for an atom. The adsorption energy is over the bare film and half of a molecule of H2, at 0 K and with no zero-point energy, so a negative one binds. 1 fΩ m² is 10⁻¹⁵ Ω m², and one quantum is 77.5 µS.", "structure_found_by": "It's a flat cut through the crystal. It keeps r²SCAN's bulk lattice along its plane, in the shortest repeat. PBEsol relaxed all its atoms, both as cut and from a shaken start with no symmetry. The shaken one ended no lower, to within 4 meV, so r²SCAN then relaxed the other. Longer repeats and other packings weren't searched, so it needn't be the lowest form, and a real film might reconstruct or break up. One H atom in each 2 of those repeats was then set on the upper face at 6 places in turn, and the whole film was shaken and relaxed in PBEsol. Those ended up to 0.14 eV apart, and r²SCAN relaxed the lowest, in any symmetry that it nearly had and that cost it no energy. It did the same for the next that was over 0.02 eV higher, and this is the lower of the two. Other coverages, other orders and starts beneath the face weren't tried. The cover has one atom in every 2 repeats of the bare film, or 6.7 per nm². It's perfectly ordered, so it changes the bands but scatters nothing. Its atoms lie 2.9 Å apart, in rows that are 5.1 Å apart and run at 60° to [11-20] and 30° to [1-100]. r²SCAN's relaxation has 0.1 eV of smearing, and k-points that span 40 Å or more. With those it also tried a start with parallel moments and one with mixed signs. The cell is 0.006 eV lower with moments, so it was relaxed again with them, and the other methods start from those. Each method's final run also started from larger moments, whose state is taken, with no further relaxation, if it's over 3 meV lower. Another magnetic order may be lower still. The bare film, with which it's compared, is magnetic.", "tests": "Our sums gave free electrons' exact conductance within 1% in one, two and three dimensions, but they can miscount at a node or a small gap, usually upwards, unless the mesh there is very fine. Several metals' bulk conductances are within about 1% of those that a second code, our DFT code, gave by another method, and CoSi's and CuAl2's within 3%. A finer mesh moved most tested bulks' by at most about 1%. In seven films, of Cu, Ru, Mo, NiAl, MoP, CoSi and NbAs, a cutoff of 600 eV, 5 Å more vacuum, denser k-points or a finer mesh for the bands moved r²SCAN's conductance by at most 1.1%, its excess energy by 0.4% and its work function by 0.03 eV (0.7%). ", "lab_check": "The conductance hasn't been checked against measurements. The work functions missed our check, on 24 clean faces of ten elements, in films of 1.5 nm or more, against Derry, Kern and Worth's recommended values (as arXiv:1902.07811 quotes them). On average r²SCAN's were 0.28 eV (5.9%) off, PBEsol's 0.20 eV (4.2%) and RPBE's 0.41 eV (8.7%), mostly too low, where our mark was 5%. Their changes between faces were 38 to 43% off, against a mark of 35%, though about 89% had the right sign.", "doubts": ["Some of these results are doubtful; see the notes after them."], "results": {"r²SCAN": {"ballistic_conductance_along": {"[11-20]": {"in_quanta_of_2e2_over_h_per_nm_of_width": 4.06, "per_area_of_the_cross_section_per_fOhm_m2": 0.436, "the_bulk's_per_fOhm_m2": 0.0358, "over_the_bulk's": 12.2, "over_the_bare_film's": 0.665, "quanta_with_the_chemical_potential_shifted_by_eV": {"-0.2": 5.49, "-0.1": 4.74, "+0.1": 3.0, "+0.2": 2.57}, "percent_in_the_up_spin": 28, "conductivity_over_the_bulk's_if_all_states_had_one_lifetime": 10.6}, "[1-100]": {"in_quanta_of_2e2_over_h_per_nm_of_width": 4.06, "per_area_of_the_cross_section_per_fOhm_m2": 0.435, "the_bulk's_per_fOhm_m2": 0.0358, "over_the_bulk's": 12.2, "over_the_bare_film's": 0.683, "quanta_with_the_chemical_potential_shifted_by_eV": {"-0.2": 5.58, "-0.1": 4.75, "+0.1": 3.01, "+0.2": 2.61}, "percent_in_the_up_spin": 29, "conductivity_over_the_bulk's_if_all_states_had_one_lifetime": 10.9}}, "density_of_states_at_the_chemical_potential_per_eV_and_atom_of_the_conductor": 0.329, "the_bulk's_density_of_states": 0.0277, "mean_of_the_two_faces'_work_functions_eV": 5.02, "adsorption_energy_eV_per_atom": -1.43, "moments_in_the_atoms'_spheres_muB": {"least": 0.0, "most": 0.17, "sum": 0.35}, "another_state_of_the_spins": {"from": "the relaxation's own state, so the values above are from larger starting moments", "the_cell's_energy_over_the_state_above_eV": 0.006, "moments_muB": "none", "conductance_per_area_per_fOhm_m2": {"[11-20]": 0.499, "[1-100]": 0.504}}}, "PBEsol": {"lengths_scaled_by": 0.9952, "ballistic_conductance_along": {"[11-20]": {"in_quanta_of_2e2_over_h_per_nm_of_width": 4.66, "per_area_of_the_cross_section_per_fOhm_m2": 0.503, "the_bulk's_per_fOhm_m2": 0.0464, "over_the_bulk's": 10.8, "over_the_bare_film's": 0.566, "quanta_with_the_chemical_potential_shifted_by_eV": {"-0.2": 6.24, "-0.1": 5.46, "+0.1": 4.12, "+0.2": 3.66}, "conductivity_over_the_bulk's_if_all_states_had_one_lifetime": 9.62}, "[1-100]": {"in_quanta_of_2e2_over_h_per_nm_of_width": 4.76, "per_area_of_the_cross_section_per_fOhm_m2": 0.513, "the_bulk's_per_fOhm_m2": 0.0464, "over_the_bulk's": 11.1, "over_the_bare_film's": 0.581, "quanta_with_the_chemical_potential_shifted_by_eV": {"-0.2": 6.24, "-0.1": 5.53, "+0.1": 4.28, "+0.2": 3.83}, "conductivity_over_the_bulk's_if_all_states_had_one_lifetime": 9.97}}, "density_of_states_at_the_chemical_potential_per_eV_and_atom_of_the_conductor": 0.322, "the_bulk's_density_of_states": 0.0345, "mean_of_the_two_faces'_work_functions_eV": 5.0, "adsorption_energy_eV_per_atom": -1.46, "moments_in_the_atoms'_spheres_muB": "none"}, "RPBE": {"lengths_scaled_by": 1.0087, "ballistic_conductance_along": {"[11-20]": {"in_quanta_of_2e2_over_h_per_nm_of_width": 4.63, "per_area_of_the_cross_section_per_fOhm_m2": 0.492, "the_bulk's_per_fOhm_m2": 0.0413, "over_the_bulk's": 11.9, "over_the_bare_film's": 0.565, "quanta_with_the_chemical_potential_shifted_by_eV": {"-0.2": 6.47, "-0.1": 5.6, "+0.1": 3.74, "+0.2": 3.11}, "conductivity_over_the_bulk's_if_all_states_had_one_lifetime": 10.1}, "[1-100]": {"in_quanta_of_2e2_over_h_per_nm_of_width": 4.71, "per_area_of_the_cross_section_per_fOhm_m2": 0.501, "the_bulk's_per_fOhm_m2": 0.0413, "over_the_bulk's": 12.1, "over_the_bare_film's": 0.577, "quanta_with_the_chemical_potential_shifted_by_eV": {"-0.2": 6.49, "-0.1": 5.66, "+0.1": 3.82, "+0.2": 3.23}, "conductivity_over_the_bulk's_if_all_states_had_one_lifetime": 10.4}}, "density_of_states_at_the_chemical_potential_per_eV_and_atom_of_the_conductor": 0.363, "the_bulk's_density_of_states": 0.034, "mean_of_the_two_faces'_work_functions_eV": 4.81, "adsorption_energy_eV_per_atom": -1.19, "moments_in_the_atoms'_spheres_muB": "none"}, "PBEsol+SOC": {"lengths_scaled_by": 0.9952, "ballistic_conductance_along": {"[11-20]": {"in_quanta_of_2e2_over_h_per_nm_of_width": 4.4, "per_area_of_the_cross_section_per_fOhm_m2": 0.474, "the_bulk's_per_fOhm_m2": 0.019, "over_the_bulk's": 25.0, "over_the_bare_film's": 0.539, "quanta_with_the_chemical_potential_shifted_by_eV": {"-0.2": 5.7, "-0.1": 4.99, "+0.1": 3.98, "+0.2": 3.5}, "conductivity_over_the_bulk's_if_all_states_had_one_lifetime": 23.7}, "[1-100]": {"in_quanta_of_2e2_over_h_per_nm_of_width": 4.44, "per_area_of_the_cross_section_per_fOhm_m2": 0.479, "the_bulk's_per_fOhm_m2": 0.019, "over_the_bulk's": 25.3, "over_the_bare_film's": 0.551, "quanta_with_the_chemical_potential_shifted_by_eV": {"-0.2": 5.78, "-0.1": 5.02, "+0.1": 4.09, "+0.2": 3.62}, "conductivity_over_the_bulk's_if_all_states_had_one_lifetime": 24.5}}, "density_of_states_at_the_chemical_potential_per_eV_and_atom_of_the_conductor": 0.314, "the_bulk's_density_of_states": 0.0251}}, "agreement_on_the_conductance_per_area": {"[11-20]": {"range_across_methods_as_percent_of_their_mean": 14, "it_is": "above the bulk's in every method"}, "[1-100]": {"range_across_methods_as_percent_of_their_mean": 16, "it_is": "above the bulk's in every method"}}, "inside_the_film": {"about": "In r²SCAN. The shares of the conductance along [11-20] weigh each state by its projections on the atoms' spheres, which favour d orbitals.", "layers": 5, "spacings_of_the_top_layers_in_the_bulk_and_here_A": [[1.443, 1.451], [1.443, 1.439], [1.443, 1.414]], "the_cover": {"atoms_per_nm2": 6.7, "height_over_the_conductor's_highest_atom_A": 1.0, "bonds_within_1.25_times_its_shortest_A": {"Ta": [1.98, 1.99, 1.99]}, "percent_of_the_conductance": 0.0}, "percent_of_the_conductance_by_layer_from_the_top": [["Ta2", 13.6], ["N2", 1.2], ["Ta2", 7.3], ["N2", 3.0], ["Ta2", 74.9]]}, "structure_in_r²SCAN": {"repeat_A": [[4.4058, 2.5437, 0.0], [-1.4686, 2.5437, 0.0]], "currents'_directions": {"[11-20]": [1.0, 0.0, 0.0], "[1-100]": [0.0, -1.0, 0.0]}, "atoms_A": [["Ta", -0.006, 0.022, 7.47], ["N", 2.932, 1.718, 8.942], ["Ta", -0.004, 0.023, 10.359], ["N", 2.933, 1.719, 11.792], ["Ta", -0.032, 0.006, 13.249], ["Ta", 1.464, 2.566, 7.469], ["N", 4.401, 4.262, 8.945], ["Ta", 1.463, 2.565, 10.356], ["N", 4.403, 4.263, 11.801], ["Ta", 1.487, 2.58, 13.245], ["H", 1.452, 0.863, 14.246]], "their_moments_muB": [0.0, 0.0, 0.0, 0.0, 0.0, 0.0, 0.0, 0.0, 0.0]}, "notes_on_the_results": {"doubts": ["It has moments in r²SCAN, unlike the bulk in these runs. r²SCAN tends to overestimate a metal's moments, so they may be too large or spurious.", "The methods differ by over half on the largest moment, which is part of their spread.", "In r²SCAN two starts ended in different states of the spins. "]}, "run_times": ["r²SCAN relaxation of a bulk crystal, in VASP, 4 runs (1 to 2 atoms): 11 to 44 s each on 16 vCPUs (AMD EPYC, Intel Xeon).", "r²SCAN bands of a bulk crystal, in VASP (2 atoms): 494 s on 16 vCPUs (AMD EPYC).", "PBEsol relaxation of a bulk crystal, in VASP, 4 runs (1 to 2 atoms): 5 to 15 s each on 16 vCPUs (AMD EPYC, Intel Xeon).", "PBEsol bands of a bulk crystal, in VASP (2 atoms): 133 s on 16 vCPUs (Intel Xeon).", "RPBE relaxation of a bulk crystal, in VASP, 4 runs (1 to 2 atoms): 8 to 30 s each on 16 vCPUs (AMD EPYC).", "RPBE bands of a bulk crystal, in VASP (2 atoms): 160 s on 16 vCPUs (AMD EPYC).", "PBEsol bands with spin–orbit coupling of a bulk crystal, in VASP (2 atoms): 772 s on 16 vCPUs (AMD EPYC).", "PBEsol relaxation of a film, in VASP, 10 runs (5 to 11 atoms): 42 to 689 s each on 16 vCPUs (AMD EPYC, Intel Xeon).", "r²SCAN relaxation of a film, in VASP, 6 runs (5 to 11 atoms): 73 to 534 s each on 16 vCPUs (AMD EPYC, Intel Xeon).", "r²SCAN single point of a film, in VASP, 10 runs (5 to 11 atoms): 110 to 1,324 s each on 16 vCPUs (AMD EPYC, Intel Xeon).", "r²SCAN bands of a film, in VASP, 4 runs (5 to 11 atoms): 361 to 5,612 s each on 16 vCPUs (AMD EPYC, Intel Xeon).", "r²SCAN single point of a bulk crystal, in VASP, 2 runs (1 to 2 atoms): 32 to 65 s each on 16 vCPUs (Intel Xeon).", "PBEsol bands of a film, in VASP, 2 runs (5 to 11 atoms): 162 to 3,091 s each on 16 vCPUs (AMD EPYC, Intel Xeon).", "PBEsol single point of a film, in VASP, 4 runs (5 to 11 atoms): 84 to 676 s each on 16 vCPUs (AMD EPYC, Intel Xeon).", "PBEsol single point of a bulk crystal, in VASP, 2 runs (1 to 2 atoms): 11 to 13 s each on 16 vCPUs (AMD EPYC).", "RPBE bands of a film, in VASP, 2 runs (5 to 11 atoms): 304 to 3,242 s each on 16 vCPUs (AMD EPYC).", "RPBE single point of a film, in VASP, 4 runs (5 to 11 atoms): 78 to 313 s each on 16 vCPUs (AMD EPYC, Intel Xeon).", "RPBE single point of a bulk crystal, in VASP, 2 runs (1 to 2 atoms): 8 to 24 s each on 16 vCPUs (AMD EPYC).", "PBEsol bands with spin–orbit coupling of a film, in VASP, 2 runs (5 to 11 atoms): 280 to 7,114 s each on 16 vCPUs (AMD EPYC).", "PBEsol relaxation of a film, in VASP, which ended unfinished (11 atoms): 1,154 s on 16 vCPUs (AMD EPYC).", "r²SCAN relaxation of a molecule, in VASP, 2 runs (2 atoms): 26 to 31 s each on 16 vCPUs (AMD EPYC).", "r²SCAN single point of a molecule, in VASP (2 atoms): 12 s on 16 vCPUs (AMD EPYC).", "PBEsol relaxation of a molecule, in VASP, 2 runs (2 atoms): 6 to 11 s each on 16 vCPUs (AMD EPYC, Intel Xeon).", "PBEsol single point of a molecule, in VASP (2 atoms): 7 s on 16 vCPUs (AMD EPYC).", "RPBE relaxation of a molecule, in VASP, 2 runs (2 atoms): 6 to 25 s each on 16 vCPUs (AMD EPYC).", "RPBE single point of a molecule, in VASP (2 atoms): 8 s on 16 vCPUs (AMD EPYC)."]}